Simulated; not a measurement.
{"series": "Capture at the (-2/-3) level of O_i in α-Al₂O₃, alone and with a neighbouring defect", "what_changes": "the neighbour", "about": "These values are gathered from the members' own records, and the series may have further members that aren't given here. A pair of members is compared in the methods that have both. The methods disagree on it if two put it in opposite orders, each by more than any stated margin, and it's otherwise too close to tell if one is within that margin. Signs are counted likewise. A percentage is null where the mean size is within the margin. Agreement between methods doesn't show that they're right.", "quantities": [{"quantity": "the level above the valence band, in eV", "methods_and_checks": ["DFT, in supercells of 120 to 224 sites, with the screened hybrid HSE06, r²SCAN with 1/ε∞ of exact exchange (DD-r²SCAN), the middle-range hybrid HISS and plain r²SCAN. Each has its own band edges and its own curves, along the line between the two charges' minima. A small v is a vacancy. HSE06's levels passed their lab check, missing 55 measured ones, mostly in Si, Ge and GaN, by 0.13 eV on average (10% of the gap), while HISS's and r²SCAN's failed it. HSE06's differences within a host missed by 0.14 eV, nearly their own mean size, its only three in oxides were about 0.4 eV too shallow, and no gate oxide or silicon nitride was checked."], "members": [{"member": "H_i–O_i", "note": "-2 is never the stable charge. Its own record has further notes.", "HSE06": 5.22, "DD-r²SCAN": 6.36, "HISS": 5.87, "r²SCAN": 4.48}, {"member": "O_i–O_i", "note": "-3 is never the stable charge. Its own record has further notes.", "HSE06": 5.11, "DD-r²SCAN": 6.1, "HISS": 5.86, "r²SCAN": 4.07}, {"member": "Ge_Al–O_i", "note": "-2 is never the stable charge.", "HSE06": 5.99, "DD-r²SCAN": 7.2, "HISS": 6.68, "r²SCAN": 5.27}], "agreement": {"margin": 0.03, "all methods": {"on_each_member's_sign": {"agree": 3, "disagree": 0}, "on_each_pair's_order": {"agree": 2, "disagree": 0, "too_close_to_tell": 1}}, "DD-r²SCAN against HSE06": {"on_each_member's_sign": {"agree": 3, "disagree": 0}, "on_each_pair's_order": {"agree": 3, "disagree": 0}, "mean_difference": 1.11, "mean_absolute_difference_as_percent_of_the_mean_size": 20.5, "mean_absolute_difference_in_changes_between_members_as_percent_of_their_mean_size": 25.0}, "HISS against HSE06": {"on_each_member's_sign": {"agree": 3, "disagree": 0}, "on_each_pair's_order": {"agree": 2, "disagree": 0, "too_close_to_tell": 1}, "mean_difference": 0.697, "mean_absolute_difference_as_percent_of_the_mean_size": 12.8, "mean_absolute_difference_in_changes_between_members_as_percent_of_their_mean_size": 11.4}, "r²SCAN against HSE06": {"on_each_member's_sign": {"agree": 3, "disagree": 0}, "on_each_pair's_order": {"agree": 3, "disagree": 0}, "mean_difference": -0.833, "mean_absolute_difference_as_percent_of_the_mean_size": 15.3, "mean_absolute_difference_in_changes_between_members_as_percent_of_their_mean_size": 36.4}}}, {"quantity": "the mean of the two charges' relaxation energies, in eV", "methods_and_checks": ["DFT, in supercells of 120 to 224 sites, with the screened hybrid HSE06, r²SCAN with 1/ε∞ of exact exchange (DD-r²SCAN), the middle-range hybrid HISS and plain r²SCAN. Each has its own band edges and its own curves, along the line between the two charges' minima. A small v is a vacancy. These missed their lab check: 20 in HSE06, mostly in GaN, were too large by 0.17 eV on average (53% of their mean), as an offset and not a factor, though changes within a host were good to 28%."], "members": [{"member": "H_i–O_i", "note": "-2 is never the stable charge. Its own record has further notes.", "HSE06": 2.4, "DD-r²SCAN": 2.63, "HISS": 2.65, "r²SCAN": 2.32}, {"member": "O_i–O_i", "note": "-3 is never the stable charge. Its own record has further notes. HSE06's, DD-r²SCAN's, HISS's and r²SCAN's rest on an extended curve.", "HSE06": 4.14, "DD-r²SCAN": 4.56, "HISS": 4.7, "r²SCAN": 3.53}, {"member": "Ge_Al–O_i", "note": "-2 is never the stable charge.", "HSE06": 1.61, "DD-r²SCAN": 1.78, "HISS": 1.79, "r²SCAN": 1.54}], "agreement": {"margin": 0.03, "all methods": {"on_each_member's_sign": {"agree": 3, "disagree": 0}, "on_each_pair's_order": {"agree": 3, "disagree": 0}}, "DD-r²SCAN against HSE06": {"on_each_member's_sign": {"agree": 3, "disagree": 0}, "on_each_pair's_order": {"agree": 3, "disagree": 0}, "mean_difference": 0.273, "mean_absolute_difference_as_percent_of_the_mean_size": 10.1, "mean_absolute_difference_in_changes_between_members_as_percent_of_their_mean_size": 9.9}, "HISS against HSE06": {"on_each_member's_sign": {"agree": 3, "disagree": 0}, "on_each_pair's_order": {"agree": 3, "disagree": 0}, "mean_difference": 0.33, "mean_absolute_difference_as_percent_of_the_mean_size": 12.1, "mean_absolute_difference_in_changes_between_members_as_percent_of_their_mean_size": 15.0}, "r²SCAN against HSE06": {"on_each_member's_sign": {"agree": 3, "disagree": 0}, "on_each_pair's_order": {"agree": 3, "disagree": 0}, "mean_difference": -0.253, "mean_absolute_difference_as_percent_of_the_mean_size": 9.3, "mean_absolute_difference_in_changes_between_members_as_percent_of_their_mean_size": 21.3}}}, {"quantity": "the classical barrier to capturing an electron, in eV, where the level is in the gap and the curves give one under 2.5", "methods_and_checks": ["DFT, in supercells of 120 to 224 sites, with the screened hybrid HSE06, r²SCAN with 1/ε∞ of exact exchange (DD-r²SCAN), the middle-range hybrid HISS and plain r²SCAN. Each has its own band edges and its own curves, along the line between the two charges' minima. A small v is a vacancy. These missed their lab check: half of 16 in HSE06 were 0.12 to 2.3 eV where the measured activation energy is under 0.09, so a high one doesn't show that the real capture is slow."], "members": [{"member": "H_i–O_i", "note": "-2 is never the stable charge. Its own record has further notes.", "HSE06": 0.03, "r²SCAN": 0.01}, {"member": "O_i–O_i", "note": "-3 is never the stable charge. Its own record has further notes. DD-r²SCAN's rests on an extended curve.", "DD-r²SCAN": 0.08}, {"member": "Ge_Al–O_i", "note": "-2 is never the stable charge.", "HSE06": 0.03, "r²SCAN": 0.01}]}]}